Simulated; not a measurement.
{"formula": "CoSi", "space_group": "P2_13", "property": "the elastic constants, and the bulk, shear and Young's moduli", "method": {"name": "small strains, starting from the crystal as relaxed in revPBE+D3", "program": "our DFT code", "run_in": "revPBE+D3", "as_run": ["Our DFT code strained the relaxed crystal, in revPBE+D3."], "in_general": "The cell is strained slightly along each independent direction, its atoms are relaxed, and the elastic constants are read from the stresses, in the ground state's own method and magnetic order. The moduli are Hill's means for a dense polycrystal at 0 K. They say how a perfect crystal gives at first, and nothing of when it yields or breaks. Our DFT code, VASP or ABINIT gives the forces and stresses, and our own scripts fit the constants to them. Outside our DFT code they also relax the atoms, and they correct VASP's stress for its cutoff."}, "notes": ["Our DFT code strained the relaxed crystal, in revPBE+D3."], "structure": {"cell": {"a": 4.354}, "sites": [["Co", "4a", 0.1032, 0.1032, 0.1032], ["Si", "4a", 0.406, 0.406, 0.406]], "relaxed_in": "revPBE+D3", "starting_structure": "a measured one from the Crystallography Open Database"}, "values": {"bulk_modulus_in_GPa": 254, "shear_modulus_in_GPa": 141, "Young's_modulus_in_GPa": 357}, "notes_on_the_results": {"notes": ["Elastic constants in GPa (atoms relaxed under strains of about 2%): C₁₁ = 442, C₁₂ = 160, C₄₄ = 141.", "A polycrystal, by Hill's mean: bulk modulus 254 GPa, shear modulus 141 GPa, Young's modulus 357 GPa, Poisson's ratio 0.27."]}, "run_times": {"this_calculation": ["Our DFT code, revPBE+D3 relaxation in a fixed cell for the elastic constants, 2 runs (8 atoms, 16×16×16 k-mesh): 76 s (4 steps) and 91 s (5 steps) on 16 vCPUs (AMD EPYC)."]}}